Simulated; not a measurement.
{"formula": "CrO(PO4)", "space_group": "P-1", "property": "relaxed structure and formation energy", "method": {"name": "r²SCAN+U+rVV10 (U = 1 eV on Cr)", "program": "dft", "known_error": "On oxides and halides with a U in our tests, it missed measured formation enthalpies by 0.03 eV per atom and volumes by 2% on average. Its competing phases and elements may have used any of our builds. Put on one zero, their energies agreed within 0.13 meV per atom in nine of ten, but about one magnetic run in fifty ended in another state."}, "notes": ["The hull is built from a list of measured and predicted phases of these elements, in the same method. Most of those were relaxed by a learned potential and then loosely by DFT, which in a few left the potential's cell as it was.", "The energies of the metals with a U, and of O₂, F₂ and Cl₂, each have a shift that is fitted to measured formation enthalpies.", "A label such as Cr1 counts that element's sites, in the structure's order.", "The formation energy is relative to Cr's fitted energy, black P (measured enthalpies usually start from red P or else from white P, which lies higher) and O₂'s fitted energy.", "r²SCAN+U+rVV10 can choose the wrong magnetic order, or give one to a crystal that really has none."], "caution": "Some of these results are doubtful; see the notes after them.", "structure": {"cell": {"a": 5.147, "b": 8.042, "c": 8.753, "alpha": 106.23, "beta": 98.92, "gamma": 90.89}, "sites": [["Cr", "2i", 0.183, 0.2833, 0.4454], ["Cr", "2i", 0.2799, 0.7774, 0.0733], ["P", "2i", 0.1951, -0.0043, 0.8056], ["P", "2i", 0.2719, 0.4226, 0.1533], ["O", "2i", 0.0155, 0.6288, 0.9155], ["O", "2i", 0.0274, 0.8846, 0.2032], ["O", "2i", 0.1202, 0.821, 0.6629], ["O", "2i", 0.1411, 0.4161, 0.6071], ["O", "2i", 0.2325, 0.9469, 0.9636], ["O", "2i", 0.3322, 0.382, 0.3206], ["O", "2i", 0.32, 0.6205, 0.1944], ["O", "2i", 0.37, 0.1476, 0.4864], ["O", "2i", 0.452, 0.0666, 0.7774], ["O", "2i", 0.4589, 0.3264, 0.0487]], "relaxed_in": "r²SCAN+U+rVV10 (U = 1 eV on Cr)", "before_relaxation": {"source": "a calculated one from the Alexandria database", "space_group": "P-1", "cell": {"a": 5.241, "b": 8.323, "c": 9.464, "alpha": 103.32, "beta": 99.83, "gamma": 91.52}, "sites": [["Cr", "2i", 0.1919, 0.2621, 0.4173], ["Cr", "2i", 0.2835, 0.7707, 0.063], ["P", "2i", 0.182, 0.0104, 0.8193], ["P", "2i", 0.2771, 0.4176, 0.1476], ["O", "2i", 0.0078, 0.6322, 0.9191], ["O", "2i", 0.0379, 0.8738, 0.1856], ["O", "2i", 0.1018, 0.8504, 0.6848], ["O", "2i", 0.1326, 0.3781, 0.565], ["O", "2i", 0.2298, 0.9479, 0.9614], ["O", "2i", 0.3244, 0.3798, 0.3067], ["O", "2i", 0.3297, 0.6069, 0.1771], ["O", "2i", 0.3995, 0.1391, 0.4602], ["O", "2i", 0.4352, 0.0862, 0.795], ["O", "2i", 0.4666, 0.3249, 0.0598]]}}, "values": {"formation_energy_eV_per_atom": -2.022, "energy_above_hull_meV_per_atom": 86, "band_gap_eV": 0.13, "gap_is_direct": false, "least_direct_gap_eV": 0.37, "density_g_per_cm3": 3.16, "volume_Å3_per_atom": 12.25, "magnetic_order": "ferromagnetic", "kind_of_order_is_decided_in_this_method": false, "net_moment_μB_per_formula_unit": 1.0, "dimensions_of_bonding": 2, "is_polar": false, "nearest_neighbours_Å": {"P–O": 1.5, "Cr–O": 1.55}, "neighbours": {"Cr1": "4 O (2 at 1.55 to 1.56 and 2 at 1.76 to 1.77 Å, the nearest two 108° apart) [CrO₄ tetrahedron, uneven bonds]", "Cr2": "6 O at 1.86 to 1.92 Å [CrO₆ octahedron]", "P1 and P2": "4 O at 1.50 to 1.59 Å", "O1, O2, O3, O5, O6, O7, O9 and O10": "1 P at 1.50 to 1.59 Å and 1 Cr at 1.76 to 1.92 Å (P–O–Cr 130 to 174°)", "O4 and O8": "1 Cr at 1.55 to 1.56 Å"}, "shortest_distances_of_other_pairs_Å": {"Cr–Cr": 3.94}, "lowest_mixture_of_other_formulas": [{"formula": "CrPO4", "space_group": "Cmcm", "share_of_atoms": 0.857, "formation_energy_eV_per_atom": -2.46, "structure_is_from": "the Materials Project"}, {"formula": "O2", "share_of_atoms": 0.143}], "energy_above_that_mixture_meV_per_atom": 86}, "notes_on_the_results": {"notes": ["DFT reaches this structure both by itself and after a learned potential has taken the relaxation's first steps. No distortion of lower symmetry was looked for, except any that an order of spins or orbitals brings, so the crystal may be unstable against one.", "The crystal's relaxation moved far from the starting structure.", "Through its 4 O, Cr1 shares corners with 2 P. Through its 6 O, Cr2 shares corners with 6 P. Through its 4 O, each P shares corners with 4 Cr.", "The strongest bonds, judged by their lengths, form layers, and the shortest contact between those is O–O at 2.77 Å.", "Another structure of this formula, one from the Materials Project in space group P4/n, lies 49 meV per atom below the crystal. That structure has a formation energy of −2.071 eV per atom and 10.9 Å³ per atom, and is listed with 14 atoms in its primitive cell. On its own mesh of k-points, that structure's gap is 1.8 eV in r²SCAN+U+rVV10 (a full calculation may find another magnetic order, and a gap that differs by about 1 eV).", "The magnetic order is undecided, since the lowest states are too close to rank with confidence.", "Occupations of the d shells' natural orbitals, out of 1 for each spin, with U = 1 eV on Cr: Cr1, 0.47, 0.46, 0.44, 0.41, 0.38 in both spins; Cr2, majority 0.97, 0.95, 0.49, 0.35, 0.33 and minority 0.30, 0.28, 0.18, 0.13, 0.12.", "The electrons with a U may settle in several states, and this is the lowest that a search found in this cell.", "The band gap is indirect, from the zone-boundary point k = (0.5, 0, 0) to Γ. Both edges of the gap belong to the majority spin. The least direct gap within one spin lies at a point near k = (0.29, −0.04, 0.03). Here k is in the reciprocal axes of the conventional cell.", "In our tests on oxides of tetravalent or pentavalent Cr, so narrow a gap in r²SCAN with a U was typically a quarter of HSE06's. So it may be several times too narrow, though the only one that we could set against measurement was too wide."]}, "run_times": {"relaxation_and_ground_state": ["The learned potential PET-OMat, first guess at the structure, which DFT may not use (28 atoms): 14 s on 4 vCPUs (AMD EPYC).", "r²SCAN+U+rVV10 single point, 49 runs: from 7 s (28 atoms, 54 k-points, light settings) to 69 s (112 atoms, 18 k-points, spin-polarised, light settings) on 16 vCPUs, summing to 18 min.", "r²SCAN+U+rVV10 search for the lowest filling of the orbitals, 3 runs (28 atoms, 12 k-points, spin-polarised, light settings): 15 s to 2.4 min each on 16 vCPUs (AMD EPYC), summing to 3.1 min.", "r²SCAN+U+rVV10 relaxation, 12 runs (spin-polarised): from 14 s (28 atoms, 36 k-points, 2 steps) to 8.5 min (112 atoms, 18 k-points, 11 steps) on 16 vCPUs, summing to 27 min.", "r²SCAN+U+rVV10 single point with band energies, 3 runs (28 atoms, 128 k-points, spin-polarised): from 43 s (bands at 15 k-points) to 91 s (bands at 59 k-points) on 16 vCPUs, summing to 3.1 min.", "Together these used 14 vCPU-hours."]}}